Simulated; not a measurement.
{"formula": "ScPuI6", "space_group": "C2/m", "property": "effective masses", "method": {"name": "r²SCAN+rVV10 without spin–orbit coupling or phonons, as the bare bands' conductivity masses, averaged over each edge's carriers at 300 K", "program": "The DFT code and BoltzTraP2 26.3.1"}, "notes": ["A carrier's mass is the harmonic mean over directions.", "The distance to the next band is the least at one k-point, among the states within 0.1 eV of the edge.", "The masses are averaged over magnetic domains.", "The moments are held in their order, which a real crystal may have lost at 300 K. Another order, even of nearly the same energy, can halve or double a heavy mass.", "Values are capped at 50 mₑ. A heavier mass is only rough, and the interpolation's noise can make it far too light.", "In reality an actinide's 5f bands are much changed by spin–orbit coupling and by correlation, which are left out, so the figures for any edge that is made of them are only a rough guide.", "The remaining notes are on the crystal's structure and ground state.", "A partly filled 5f shell has several states in r²SCAN, and a calculation can end in one that is up to 0.1 eV per atom above the lowest, with another gap and another ranking of the magnetic orders.", "r²SCAN puts the filled 5f levels of plutonium too high and the empty ones too low, so the real gap may be much wider than r²SCAN's, as it was by 1.5 to 2 eV in our tests of three dioxides.", "The ground state's two gaps alone don't show whether spin–orbit coupling has inverted the bands.", "With spin–orbit coupling a gap in r²SCAN+rVV10 is usually too narrow, unless the bands are inverted, so it needn't be nearer the real one than the gap without.", "r²SCAN+rVV10 can choose the wrong magnetic order, or give one to a crystal that really has none."], "caution": "Some of these results are doubtful; see the notes after them.", "structure": {"cell": {"a": 7.275, "b": 12.565, "c": 7.448, "beta": 90.39}, "sites": [["Sc", "2a", 0, 0, 0], ["Pu", "2c", 0, 0, 0.5], ["I", "4i", 0.3218, 0, 0.7718], ["I", "8j", 0.1629, 0.161, 0.23]], "relaxed_in": "r²SCAN+rVV10", "starting_structure": "a calculated one from the Alexandria database"}, "values": {"electron_mass_mₑ": 42, "electron_masses_by_direction_mₑ": {"at 6° from c": 23, "along b": "over 50", "at 6° from the normal to the bc plane": "over 50"}, "electron_density_of_states_mass_mₑ": 16, "effective_density_of_conduction_states_at_300_K_per_cm3": 1.7e+21, "distance_to_the_next_conduction_band_of_its_spin_eV": 0.02, "hole_mass_mₑ": "over 50", "hole_masses_by_direction_mₑ": {"at 14° from c": 36, "along b": "over 50", "at 14° from the normal to the bc plane": "over 50"}, "hole_density_of_states_mass_mₑ": 12, "effective_density_of_valence_states_at_300_K_per_cm3": 9.9e+20, "distance_to_the_next_valence_band_of_its_spin_eV": 0.07}, "ground_state": {"method": "r²SCAN+rVV10", "program": "dft", "energy_above_hull_meV_per_atom": 48, "magnetic_order": "antiferromagnetic", "kind_of_order_is_decided_in_this_method": false}, "notes_on_the_results": {"notes": ["Spin–orbit coupling, which is left out, takes much of r²SCAN+rVV10's gap, so the real masses may be far from these, and even several times lighter.", "Electrons: 22.7 mₑ at 6° from c, 51 along b and 140 at 6° from the normal to the bc plane, with a harmonic mean of 42.4. Their density-of-states mass, with all bands and valleys, is 16.3 mₑ. At the edge's own wavevector, the next band of its spin lies 0.05 eV higher. Among the states within 0.1 eV of the edge, that vertical distance falls to about 0.02 eV.", "Holes: 36.5 mₑ at 14° from c, 57 along b and 220 at 14° from the normal to the bc plane, with a harmonic mean of 61. Their density-of-states mass, with all bands and valleys, is 11.6 mₑ. At the edge's own wavevector, the next band of its spin lies 0.18 eV lower. Among the states within 0.1 eV of the edge, that vertical distance falls to about 0.07 eV.", "The gap of these bands, 0.98 eV, is well under HSE06's, 2.37, so their edges may be other states than the real ones, or have other shapes.", "The magnetic cell is twice as large as the crystal's primitive cell. That folds the bands, so the next band can be the same one, brought from another wavevector.", "The remaining notes are on the crystal's structure and ground state.", "The crystal's structure is within 0.1 Å of space group P-31m.", "The ground state's moments on plutonium are the spins alone, without the orbital moments that spin–orbit coupling brings. The real moments on plutonium, and their order, may be quite different, or they may vanish.", "The magnetic order is undecided, since the lowest states are too close to rank with confidence.", "Spin–orbit coupling takes the ground state's largest spin moment from 4.92 to 2.80 μB."], "on_the_method": {"known_error": "We have no test on magnets or on bands as narrow as its electrons' and holes', whose masses depend strongly on the functional, and whose real carriers often hop as small polarons."}}, "run_times": {"this_property": ["r²SCAN+rVV10 single point with band energies, 6 runs (16 atoms, 90 k-points, spin-polarised): from 12 min (bands at 46 k-points) to 22 min (bands at 172 k-points) on 16 vCPUs (Intel Xeon), summing to 1.8 h.", "BoltzTraP2, band interpolation and Boltzmann transport (16 atoms, 14 bands, 444 irreducible k-points): 7 s on 4 vCPUs (AMD EPYC).", "Together these used 28 vCPU-hours."]}}